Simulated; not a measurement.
{"formula": "ThRhGa", "space_group": "P-62m", "property": "plasma frequency and Fermi velocity", "method": {"name": "r²SCAN", "program": "The DFT code and BoltzTraP2 26.3.1", "known_error": "In our tests on 28 metals, its plasma frequencies missed the measured ones by 13% in the median and were mostly too high, most of all in the magnets Fe and FeSn, at 1.7 and 2.6 times the measured."}, "notes": ["BoltzTraP2 interpolated the bands from 629 irreducible k-points. The sums over the Fermi surface are at 300 K, without spin–orbit coupling. The plasma frequency is Drude's, unscreened. All electrons are taken to have one mean free path λ, which isn't calculated. Correlations that make electrons heavier are left out."], "structure": {"cell": {"a": 7.183, "c": 4.092}, "sites": [["Th", "3f", 0.4154, 0, 0], ["Rh", "1a", 0, 0, 0], ["Rh", "2d", "1/3", "2/3", 0.5], ["Ga", "3g", 0.7664, 0, 0.5]], "relaxed_in": "r²SCAN", "starting_structure": "a calculated one from the Materials Project"}, "values": {"plasma_frequency_eV": 3.31, "rms_fermi_velocity_1e5_m_per_s": 3.84, "resistivity_times_mean_free_path_1e-16_ohm_m2": 17.8, "lowest_plasma_frequency_eV": 3.01, "highest_plasma_frequency_eV": 3.82, "resistivity_times_mean_free_path_along_best_axis_1e-16_ohm_m2": 13.4, "resistivity_times_mean_free_path_along_worst_axis_1e-16_ohm_m2": 21.3}, "ground_state": {"method": "r²SCAN", "program": "dft", "energy_above_hull_meV_per_atom": 0, "magnetic_order": "none"}, "notes_on_the_results": {"notes": ["The plasma frequency is 3.01 eV in the ab plane and 3.82 along c, with a root mean square of 3.31. On their own k-mesh, these sums have 0.58 states per eV and atom at the Fermi level.", "The resistivity times λ is 21.3 × 10⁻¹⁶ Ω m² in the ab plane and 13.4 along c, with a harmonic mean of 17.8."]}, "run_times": {"this_property": ["r²SCAN single point with band energies, 2 runs (9 atoms, 360 k-points): 29 s (bands at 48 k-points) and 41 s (bands at 108 k-points) on 4 vCPUs (AMD EPYC).", "r²SCAN single point with band energies, 5 runs (9 atoms, 360 k-points): from 19 s (bands at 320 k-points) to 33 s (bands at 629 k-points) on 16 vCPUs (AMD EPYC), summing to 2.0 min.", "BoltzTraP2, band interpolation and Boltzmann transport, 4 runs (9 atoms, 7 bands): from 4 s (48 irreducible k-points) to 8 s (629 irreducible k-points) on 4 vCPUs (AMD EPYC), summing to 21 s.", "Together these used 38 vCPU-minutes."]}}